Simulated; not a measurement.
{"formula": "Fr2HgF4", "space_group": "I4/mmm", "property": "band gap under pressure", "method": {"name": "r²SCAN, from cells of slightly less and more volume with the shape and atoms relaxed, at 0 K", "program": "dft", "known_error": "In our tests of r²SCAN on nine mostly stiff crystals without moments, the gap's dE/d ln V was on average 1.0 eV from the measured one and its dE/dP 7 meV per GPa, though a soft crystal's error per GPa can be many times that."}, "notes": ["The slopes leave out spin–orbit coupling, which can change them.", "The remaining notes are on the crystal's structure and ground state.", "Nearly all the compounds of Fr from which the hull is built are copies of like elements' compounds, so a missing competing phase is likelier than usual.", "The gap of a halide in r²SCAN is typically 25 to 35% too narrow, by our tests.", "With spin–orbit coupling a gap in r²SCAN is usually too narrow, so it needn't be nearer the real one than the gap without."], "caution": "Some of these results are doubtful; see the notes after them.", "values": {"gap_slope_with_pressure_meV_per_GPa": -86.6, "gap_slope_with_log_volume_eV": 2.76, "least_direct_gap_slope_with_log_volume_eV": -0.34, "hydrostatic_bulk_modulus_GPa": 31.8}, "structure": {"cell": {"a": 4.682, "c": 14.849}, "sites": [["Fr", "4e", 0, 0, 0.3559], ["Hg", "2a", 0, 0, 0], ["F", "4c", 0, 0.5, 0], ["F", "4e", 0, 0, 0.1505]], "relaxed_in": "r²SCAN", "starting_structure": "a guess, made by putting other elements into another crystal's structure, with its cell estimated from like compounds, by learned potentials and a fit to DFT's volumes"}, "ground_state": {"method": "r²SCAN", "program": "dft", "energy_above_hull_meV_per_atom": 0, "band_gap_eV": 2.52, "band_gap_with_spin_orbit_eV": 2.41, "magnetic_order": "none"}, "notes_on_the_results": {"notes": ["With 2% less and more volume (steps of 0.02 in ln V), and the shape and atoms relaxed, the pressure changes by +0.68 and −0.59 GPa, which is a bulk modulus of 31.8 GPa. Each 1% of volume changes a by 0.38% and c by 0.23%.", "The r²SCAN gap changes by −54 meV when squeezed and by +56 meV when stretched, so dE/d ln V is 2.76 eV and dE/dP is −86.6 meV per GPa.", "The least direct gap changes by +9 meV when squeezed and by −5 meV when stretched, so its dE/d ln V is −0.34 eV and its dE/dP is 10.7 meV per GPa. The two sides differ, so that slope is rough.", "A slope of under 1 eV in the volume is within the method's error, so even its sign is unsure."]}, "run_times": {"this_property": ["r²SCAN relaxation in a fixed cell, 5 runs (7 atoms, 243 k-points): from 34 s (2 steps) to 68 s (5 steps) on 4 vCPUs (Intel Xeon), summing to 4.3 min.", "r²SCAN single point with band energies, 3 runs (7 atoms, 75 k-points, bands at 41 k-points): 11 to 13 s each on 4 vCPUs (Intel Xeon), summing to 35 s.", "Together these used 20 vCPU-minutes."]}}